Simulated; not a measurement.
{"formula": "GeIrO4", "space_group": "Cmmm", "property": "electric field gradients and quadrupole couplings", "method": {"name": "r²SCAN", "program": "dft", "known_error": "These runs use the DFT code's usual PAW data, as the ground state did."}, "notes": ["The gradients are for atoms at rest. Vzz is the tensor's principal value of largest size. A coupling is the size of eQVzz/h, for the isotope's tabulated quadrupole moment Q (Stone, IAEA, INDC(NDS)-0833, 2021). A site's number counts its element's sites in the structure's order.", "Spin–orbit coupling is left out, which can move the gradients at and beside Ir. In our tests it moved some heavy elements' by next to nothing, and Bi's in Bi₂Se₃ by over half.", "The gradients are those of the magnetic state, whose order, uneven filling of the orbitals or slight distortion can give a site a gradient or an asymmetry that the structure's symmetry forbids. Where it makes a site's atoms differ, the largest is given. An NQR line leaves out the hyperfine field of that order, which would split it.", "The gradient at Ir depends on how its open d shell is filled, which spin–orbit coupling, left out here, can change. In our tests on four salts of Fe with nearly degenerate d orbitals, the splittings were mostly 1.6 to 3 times too large.", "The remaining notes are on the crystal's structure and ground state.", "Without a U, r²SCAN can turn an insulating oxide or halide with moments into a metal.", "The magnetic orders were compared without spin–orbit coupling, which is strong on Ir, and can change which is lowest.", "r²SCAN can give a metal moments that are too large, or that the real one lacks, and can choose the wrong order."], "caution": "Some of these results are doubtful; see the notes after them.", "values": {"sites": {"Ge": {"Vzz_1e21_V_per_m2": 4.31, "asymmetry": 0.25, "isotope": "73Ge", "quadrupole_coupling_size_MHz": 20.4, "highest_NQR_line_MHz": 3.39}, "Ir": {"Vzz_1e21_V_per_m2": -20.0, "asymmetry": 0.32, "Vzz_axis": "along c", "isotope": "191Ir", "quadrupole_coupling_size_MHz": 394, "highest_NQR_line_MHz": 200}, "O1": {"Vzz_1e21_V_per_m2": -9.92, "asymmetry": 0.37, "isotope": "17O", "quadrupole_coupling_size_MHz": 6.14, "highest_NQR_line_MHz": 1.79}, "O2": {"Vzz_1e21_V_per_m2": -12.7, "asymmetry": 0.08, "isotope": "17O", "quadrupole_coupling_size_MHz": 7.88, "highest_NQR_line_MHz": 2.36}}}, "structure": {"cell": {"a": 6.296, "b": 6.34, "c": 3.033}, "sites": [["Ge", "2a", 0, 0, 0], ["Ir", "2c", 0.5, 0, 0.5], ["O", "4g", 0.2986, 0, 0], ["O", "4j", 0, 0.1868, 0.5]], "relaxed_in": "r²SCAN", "starting_structure": "a calculated one from the Open Quantum Materials Database"}, "ground_state": {"method": "r²SCAN", "program": "dft", "energy_above_hull_meV_per_atom": 99, "magnetic_order": "antiferromagnetic", "kind_of_order_is_decided_in_this_method": false}, "notes_on_the_results": {"notes": ["By Löwdin's projections in the DFT code, Ir's d orbitals hold 7.01 electrons, and dxy + dx²−y² − (dxz + dyz)/2 − dz² is −0.14, with z along the axis of Vzz. These counts move charge from anions to cations, so they compare only between sites with like neighbours, and to about 0.03 electron. A positive imbalance makes Vzz more positive, but uneven p orbitals, which aren't counted, often outweigh it.", "The gradient at Ir is less sure than the known error says.", "At Ge, O1 and O2, a coarser mesh of k-points may change the gradient by up to a quarter, or by 0.04 × 10²¹ V/m² where it is small.", "The remaining notes are on the crystal's structure and ground state.", "The magnetic order is undecided, since the lowest states are too close to rank with confidence."]}, "run_times": {"this_property": ["r²SCAN single point with electric field gradients (12 atoms, 1,500 k-points, spin-polarised): 35 s on 16 vCPUs (Intel Xeon).", "r²SCAN single point with electric field gradients on a coarser k-mesh as a check (12 atoms, 704 k-points, spin-polarised): 1.9 min on 4 vCPUs (Intel Xeon).", "r²SCAN single point (12 atoms, 720 k-points, spin-polarised): 38 s on 16 vCPUs (AMD EPYC).", "Together these used 27 vCPU-minutes."]}}